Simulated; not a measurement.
{"formula": "BaAu2GeSe2S2", "space_group": "C2", "property": "infrared spectrum", "method": {"name": "r²SCAN+rVV10, from the harmonic vibrations at Γ and the Born charges, with the response to a field in r²SCAN", "program": "dft", "known_error": "In our tests of r²SCAN on 200 measured infrared and Raman lines of 41 crystals, half of the frequencies were within 1.6% and nine in ten within 7%, soft ones worst, but no intensity was compared with a measurement."}, "notes": ["By symmetry, the optical modes are 10A + 11B, seen in both Raman and infrared spectra.", "Only a few kinds of bond are examined in naming a mode's motion, so it may also stretch others.", "The lines are at their harmonic, transverse frequencies. Stability away from Γ wasn't calculated. Intensities are areas, averaged over directions and for a mole of the formula as it's written. A relative one has the largest as 100. Brackets give the direction of the field that is absorbed. Only the main shares of the kinetic energy are given.", "The values leave out spin–orbit coupling."], "caution": "The crystal's structure or ground state is in some doubt; see the notes after the results.", "structure": {"cell": {"a": 10.296, "b": 7.807, "c": 6.536, "beta": 127.5}, "sites": [["Ba", "2a", 0, 0, 0], ["Au", "4c", 0.1781, 0.4825, 0.16], ["Ge", "2b", 0, 0.487, 0.5], ["Se", "4c", 0.1684, 0.6654, 0.4557], ["S", "4c", 0.1619, 0.3191, 0.8477]], "relaxed_in": "r²SCAN+rVV10", "starting_structure": "a calculated one from the Open Quantum Materials Database"}, "values": {"infrared_active_lines": 21, "strongest_line_cm-1": 361, "its_intensity_km_per_mol": 331, "total_intensity_km_per_mol": 1238, "highest_polar_longitudinal_frequency_cm-1": 378, "lines": [{"frequency_cm-1": 32, "symmetry": "B (⊥ b)", "relative_intensity": 5, "raman_active": true, "kinetic_energy": "Ba 52%, Au 23%, Se 17%"}, {"frequency_cm-1": 37, "symmetry": "A (∥ b)", "relative_intensity": 7, "raman_active": true, "kinetic_energy": "Ba 54%, Au 26%"}, {"frequency_cm-1": 51, "symmetry": "B (⊥ b)", "relative_intensity": 0, "raman_active": true, "kinetic_energy": "Au 83%, Ba 15%"}, {"frequency_cm-1": 63, "symmetry": "B (⊥ b)", "relative_intensity": 4, "raman_active": true, "kinetic_energy": "Au 46%, Ba 41%"}, {"frequency_cm-1": 70, "symmetry": "A (∥ b)", "relative_intensity": 2, "raman_active": true, "kinetic_energy": "Au 81%"}, {"frequency_cm-1": 78, "symmetry": "A (∥ b)", "relative_intensity": 7, "raman_active": true, "kinetic_energy": "Ge 32%, Se 28%, Au 16%"}, {"frequency_cm-1": 84, "symmetry": "A (∥ b)", "relative_intensity": 0, "raman_active": true, "kinetic_energy": "Au 99%"}, {"frequency_cm-1": 102, "symmetry": "B (⊥ b)", "relative_intensity": 8, "raman_active": true, "kinetic_energy": "Se 31%, Ge 27%, Ba 26%"}, {"frequency_cm-1": 118, "symmetry": "A (∥ b)", "relative_intensity": 11, "raman_active": true, "kinetic_energy": "Se 82%"}, {"frequency_cm-1": 119, "symmetry": "B (⊥ b)", "relative_intensity": 16, "raman_active": true, "kinetic_energy": "Se 57%, Ba 26%"}, {"frequency_cm-1": 145, "symmetry": "B (⊥ b)", "relative_intensity": 4, "raman_active": true, "kinetic_energy": "Ge 52%, S 22%"}, {"frequency_cm-1": 168, "symmetry": "A (∥ b)", "relative_intensity": 3, "raman_active": true, "kinetic_energy": "S 88%"}, {"frequency_cm-1": 179, "symmetry": "B (⊥ b)", "relative_intensity": 46, "raman_active": true, "kinetic_energy": "S 69%, Se 17%"}, {"frequency_cm-1": 203, "symmetry": "B (⊥ b)", "relative_intensity": 7, "raman_active": true, "kinetic_energy": "Se 76%, Au 19%"}, {"frequency_cm-1": 206, "symmetry": "A (∥ b)", "relative_intensity": 4, "raman_active": true, "kinetic_energy": "Se 75%, Au 17%"}, {"frequency_cm-1": 235, "symmetry": "A (∥ b)", "relative_intensity": 3, "raman_active": true, "kinetic_energy": "Se 59%, Ge 24%, S 17%"}, {"frequency_cm-1": 272, "symmetry": "B (⊥ b)", "relative_intensity": 68, "raman_active": true, "kinetic_energy": "Ge 59%, Se 39%"}, {"frequency_cm-1": 314, "symmetry": "B (⊥ b)", "relative_intensity": 20, "raman_active": true, "kinetic_energy": "S 88%", "motion": "stretches Au–S"}, {"frequency_cm-1": 320, "symmetry": "A (∥ b)", "relative_intensity": 33, "raman_active": true, "kinetic_energy": "S 83%", "motion": "stretches Au–S"}, {"frequency_cm-1": 354, "symmetry": "A (∥ b)", "relative_intensity": 26, "raman_active": true, "kinetic_energy": "S 76%, Ge 22%", "motion": "stretches Ge–S"}, {"frequency_cm-1": 361, "symmetry": "B (⊥ b)", "relative_intensity": 100, "raman_active": true, "kinetic_energy": "S 69%, Ge 30%", "motion": "stretches Ge–S"}]}, "ground_state": {"method": "r²SCAN+rVV10", "program": "dft", "energy_above_hull_meV_per_atom": 29, "magnetic_order": "none"}, "notes_on_the_results": {"notes": ["The Born charges, as means over directions and each element's atoms, are 2.91 for Ba, 0.42 for Au, 2.65 for Ge, −1.50 for Se and −1.70 for S. A line's dipole needn't follow from the mean Born charges, since their principal values run from 2.27 to 3.38 for Ba, from −0.05 to 0.88 for Au, from 1.76 to 3.43 for Ge, from −1.82 to −1.23 for Se and from −2.25 to −1.27 for S.", "The remaining notes are on the crystal's structure and ground state.", "At its size, the gap in r²SCAN+rVV10 is typically 20 to 40% too narrow, by our tests, and can be under half the real one."]}, "run_times": {"this_property": ["r²SCAN+rVV10 finite-difference Γ-point phonons with their ground state (8 atoms, 108 k-points): 2.0 min on 16 vCPUs (AMD EPYC).", "r²SCAN DFPT permittivity and Born charges with their ground state (8 atoms, 108 k-points, further k-points of its own for the field's response): 46 s on 16 vCPUs (AMD EPYC).", "Together these used 44 vCPU-minutes."]}}